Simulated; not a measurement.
{"formula": "La6GaSb2", "space_group": "P-62m", "property": "relaxed structure and formation energy", "method": {"name": "r²SCAN+rVV10", "program": "dft", "known_error": "On compounds with a large volume per atom in our tests, it missed measured formation enthalpies by 0.06 eV per atom and volumes by 1.7% on average. Its competing phases and elements may have used any of our builds. Put on one zero, their energies agreed within 0.13 meV per atom in nine of ten, but about one magnetic run in fifty ended in another state."}, "notes": ["A learned potential took the relaxation's first steps, and DFT finished it. No distortion of lower symmetry was looked for, except any that an order of spins or orbitals brings, so the crystal may be unstable against one.", "The values with spin–orbit coupling rest on a further run, with no atom moved and the spins started along c. All the others leave it out.", "The hull is built from a list of measured and predicted phases of these elements, in the same method. Most of those were relaxed by a learned potential and then loosely by DFT, which in a few left the potential's cell as it was.", "The states at the Fermi level are averaged over about 0.1 eV.", "A label such as La1 counts that element's sites, in the structure's order.", "The formation energy is relative to double hcp La, α-Ga and rhombohedral Sb.", "Our list of phases has no other structure of this formula, so none was compared.", "r²SCAN+rVV10 can give a metal moments that are too large, or that the real one lacks, and can choose the wrong order."], "values": {"formation_energy_eV_per_atom": -0.894, "energy_above_hull_meV_per_atom": 1, "cohesive_energy_eV_per_atom": 4.67, "band_gap_eV": 0.0, "states_at_fermi_level_per_eV_per_atom": 0.52, "unenhanced_sommerfeld_coefficient_mJ_per_K2_per_mol_of_atoms": 1.23, "density_g_per_cm3": 6.44, "volume_Å3_per_atom": 32.86, "magnetic_order": "ferromagnetic", "kind_of_order_is_decided_in_this_method": true, "net_moment_μB_per_formula_unit": 6.3, "formation_energy_with_spin_orbit_eV_per_atom": -0.896, "band_gap_with_spin_orbit_eV": 0.0, "states_at_fermi_level_with_spin_orbit_per_eV_per_atom": 0.5, "dimensions_of_bonding": 3, "is_polar": false, "nearest_neighbours_Å": {"La–Ga": 3.12, "La–Sb": 3.33}, "neighbours": {"La1": "4 Sb at 3.47 Å, 1 Ga at 3.57 Å and 6 La (2 at 3.74 and 4 at 3.85 Å)", "La2": "2 Ga at 3.12 Å, 2 Sb at 3.33 Å and 8 La (2 at 3.68, 2 at 3.74 and 4 at 3.85 Å)", "Ga": "9 La (6 at 3.12 and 3 at 3.57 Å) [tricapped trigonal prism]", "Sb": "9 La (3 at 3.33 and 6 at 3.47 Å)"}, "lowest_mixture_of_other_formulas": [{"formula": "La2Sb", "space_group": "I4/mmm", "share_of_atoms": 0.667, "formation_energy_eV_per_atom": -1.091, "structure_is_from": "the Materials Project"}, {"formula": "La3Ga2", "space_group": "C2/c", "share_of_atoms": 0.185, "formation_energy_eV_per_atom": -0.59, "structure_is_by_analogy": true}, {"formula": "La3Ga", "space_group": "P2_1/c", "share_of_atoms": 0.148, "formation_energy_eV_per_atom": -0.387, "structure_is_from": "our own calculations"}], "energy_above_that_mixture_meV_per_atom": 1}, "structure": {"cell": {"a": 8.661, "c": 4.552}, "sites": [["La", "3f", 0.4118, 0, 0], ["La", "3g", 0.7544, 0, 0.5], ["Ga", "1a", 0, 0, 0], ["Sb", "2d", "1/3", "2/3", 0.5]], "relaxed_in": "r²SCAN+rVV10", "before_relaxation": {"source": "a calculated one from the Alexandria database", "space_group": "P-62m", "cell": {"a": 8.662, "c": 4.444}, "sites": [["La", "3f", 0.4287, 0, 0], ["La", "3g", 0.7523, 0, 0.5], ["Ga", "1a", 0, 0, 0], ["Sb", "2d", "1/3", "2/3", 0.5]]}}, "notes_on_the_results": {"notes": ["The relaxed crystal is itself among the listed phases, one from Alexandria."]}, "run_times": {"relaxation_and_ground_state": ["The learned potential PET-MAD, first guess at the structure, which DFT may not use (9 atoms): 10 s on 4 vCPUs (AMD EPYC).", "r²SCAN+rVV10 single point, 3 runs (9 atoms): from 16 s (225 k-points, light settings) to 38 s (225 k-points, spin-polarised, light settings) on 4 vCPUs (AMD EPYC), summing to 86 s.", "r²SCAN+rVV10 single point, 14 runs (spin-polarised): from 18 s (9 atoms, 250 k-points, light settings) to 1.9 min (18 atoms, 198 k-points) on 16 vCPUs (AMD EPYC), summing to 11 min.", "r²SCAN+rVV10 relaxation, 3 runs (spin-polarised): from 42 s (9 atoms, 200 k-points, 6 steps) to 2.6 min (18 atoms, 72 k-points, 7 steps) on 16 vCPUs (AMD EPYC), summing to 5.0 min.", "r²SCAN+rVV10 single point (9 atoms, 225 k-points, spin-polarised, light settings): 2.5 min on 4 vCPUs (AMD EPYC).", "r²SCAN+rVV10 single point with band energies (9 atoms, 396 k-points, bands at 98 k-points, spin-polarised): 47 s on 16 vCPUs (AMD EPYC).", "r²SCAN+rVV10 single point with density of states (9 atoms, 112 k-points, 896-point k-mesh for the density of states, spin-polarised): 31 s on 16 vCPUs (AMD EPYC).", "r²SCAN+rVV10+SOC single point with density of states (9 atoms, 112 k-points, 896-point k-mesh for the density of states): 65 s on 16 vCPUs (AMD EPYC).", "Together these used 5.0 vCPU-hours."]}}